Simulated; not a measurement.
{"formula": "GaBO3", "space_group": "R-3c", "property": "dielectric response", "method": {"name": "r²SCAN perturbation theory, at 0 K", "program": "dft", "known_error": "In our tests against measurements, in r²SCAN, electronic permittivities of main-group and closed-shell compounds were typically 4% too high (65 crystals), and static ones under 20 were 4% off (85, mostly measured at room temperature)."}, "notes": ["The indices and the reflectance, at normal incidence, hold well below the gap and above the vibrations, and the polarisability is by Clausius and Mossotti's relation. A single permittivity is a mean over directions, and the single index and the reflectance follow from the mean electronic permittivity. The principal indices are listed lowest first, and the birefringence is their spread.", "Tensors have x along a and y in the plane of a and b, and a Born tensor is that of the atom at its site's listed position, with a row for each direction of the field.", "The listed frequencies are harmonic, at Γ and transverse, with each degenerate set given once. Stability away from Γ wasn't calculated.", "The remaining notes are on the crystal's structure and ground state.", "The gap in r²SCAN is typically 20 to 30% too narrow, by our tests."], "structure": {"cell": {"a": 4.572, "c": 14.198}, "sites": [["Ga", "6b", 0, 0, 0], ["B", "6a", 0, 0, 0.25], ["O", "18e", 0.301, 0, 0.25]], "relaxed_in": "r²SCAN", "starting_structure": "a measured one from the Crystallography Open Database"}, "values": {"static_permittivity": 9.91, "electronic_permittivity": 3.46, "ionic_permittivity": 6.45, "refractive_index": 1.86, "principal_refractive_indices": [1.797, 1.889, 1.889], "birefringence": 0.092, "reflectance_below_the_gap": 0.09, "electronic_polarisability_Å3_per_formula_unit": 4.6, "static_permittivity_tensor": [[9.75, 0, 0], [0, 9.75, 0], [0, 0, 10.2]], "electronic_permittivity_tensor": [[3.57, 0, 0], [0, 3.57, 0], [0, 0, 3.23]], "born_charges_e": [{"site": "Ga", "mean": 3.45, "tensor": [[3.45, 0.1, 0], [-0.1, 3.45, 0], [0, 0, 3.44]]}, {"site": "B", "mean": 2.27, "tensor": [[2.88, 0, 0], [0, 2.88, 0], [0, 0, 1.07]]}, {"site": "O", "mean": -1.91, "tensor": [[-2.55, 0, 0], [0, -1.67, -0.4], [0, -0.31, -1.5]]}], "infrared_active_frequencies_cm-1": [223, 239, 279, 365, 452, 700, 706, 1249], "permittivity_that_each_adds": [0.34, 1.98, 1.46, 1.55, 0.06, 0.12, 0.3, 0.64], "other_optical_frequencies_cm-1": [292, 299, 400, 403, 521, 667, 751, 937, 954, 1251], "highest_polar_longitudinal_frequency_cm-1": 1421}, "ground_state": {"method": "r²SCAN", "program": "dft", "energy_above_hull_meV_per_atom": 0, "magnetic_order": "none"}, "notes_on_the_results": {"notes": ["Of the 6.45 that the ions add to the mean permittivity, 1.98 comes from the vibration at 239 cm⁻¹ (kinetic energy 53% O and 40% Ga), 1.55 from that at 365 cm⁻¹ (67% O and 25% Ga) and 1.46 from that at 279 cm⁻¹ (68% O and 32% Ga). The lowest vibration that adds 0.1 or more is at 223 cm⁻¹ (88% Ga and 11% O), and adds 0.34. The polar vibrations' mean frequency, weighted by what each adds and taken over inverse squares, is 296 cm⁻¹.", "The lowest optical vibration's kinetic energy is 88% Ga and 11% O, and the highest one's 76% B and 24% O.", "The structure's symmetry forbids piezoelectricity."]}, "run_times": {"this_property": ["r²SCAN DFPT Γ-point phonons, permittivity and Born charges with their ground state (10 atoms, 100 k-points, 144-point k-mesh for the field's response in a reduced basis): 74 s on 16 vCPUs (AMD EPYC)."]}}